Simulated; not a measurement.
{"formula": "C8H20Cl4N2Pb", "space_group": "P2_1/c", "property": "point defect", "of": {"defect": "S on Cl's site", "site": ["Cl", "4e", 0.0433, 0.6917, 0.2179]}, "method": {"name": "HSE06 supercell at one k-point, with the atoms held where r²SCAN+rVV10 left them after a search in PBEsol, and corrected for its size", "program": "VASP 6.6.1, with our DFT code for the band gap and the permittivities, and pydefect 0.10.1 for the correction", "known_error": "Only two deep acceptors' levels were checked, which were 0.06 and 0.13 eV deeper than measured; it binds localised holes less deeply than our study in r²SCAN, by up to 2 eV in the widest gaps."}, "notes": ["Only the nearest neighbours are listed, so longer bonds may be left out.", "The remaining notes are on the crystal's structure and ground state.", "Without spin–orbit coupling, the gap in r²SCAN+rVV10 of a halide of Tl or Pb is typically about 10% too narrow.", "With spin–orbit coupling a gap in r²SCAN+rVV10 is usually too narrow, so it needn't be nearer the real one than the gap without."], "caution": "Some of these results are doubtful; see the notes after them.", "structure": {"cell": {"a": 12.918, "b": 7.61, "c": 8.031, "beta": 107.19}, "sites": [["N", "4e", 0.1915, 0.0264, 0.5289], ["H", "4e", 0.1252, 0.5235, 0.059], ["H", "4e", 0.178, 0.0255, 0.3956], ["H", "4e", 0.2014, 0.157, 0.5683], ["H", "4e", 0.2682, 0.7165, 0.0946], ["H", "4e", 0.3298, 0.618, 0.4059], ["H", "4e", 0.3404, 0.1006, 0.8361], ["H", "4e", 0.3945, 0.1088, 0.5394], ["H", "4e", 0.4118, 0.6057, 0.9652], ["H", "4e", 0.481, 0.7075, 0.2789], ["H", "4e", 0.4739, 0.5117, 0.6758], ["Pb", "2a", 0, 0, 0], ["C", "4e", 0.2898, 0.5778, 0.1153], ["C", "4e", 0.3492, 0.5379, 0.307], ["C", "4e", 0.3933, 0.5314, 0.0687], ["C", "4e", 0.4562, 0.57, 0.2614], ["Cl", "4e", 0.0433, 0.6917, 0.2179], ["Cl", "4e", 0.2253, 0.0748, 0.1506]], "relaxed_in": "r²SCAN+rVV10", "starting_structure": "a measured one from the Crystallography Open Database"}, "values": {"host_band_gap_eV": 3.9, "stable_charges": [1, 0, -1], "further_charges_may_be_stable": true, "transition_levels": [{"charges": "+1/0", "above_valence_band_eV": 0.93, "below_conduction_band_eV": 2.96}, {"charges": "0/-1", "above_valence_band_eV": 1.02, "below_conduction_band_eV": 2.88}]}, "ground_state": {"method": "r²SCAN+rVV10", "program": "our DFT code", "energy_above_hull_meV_per_atom": 116, "magnetic_order": "none"}, "notes_on_the_results": {"notes": ["By its imaginary polar vibration the perfect crystal would distort at 0 K, and these numbers are for the undistorted form.", "Charges from +1 to −1 were calculated, in a supercell of 140 atoms whose images lie 11.1 Å apart. There, at one mean-value k-point, away from Γ, VASP relaxed eleven defect structures with PBEsol, and then, with r²SCAN+rVV10, the best at each charge that the defect held. A relaxation stops, often at its first step in the second functional, once it is predicted to gain under 4 meV more in the first or 8 meV in the second, and that gain is counted. One that runs out of steps may have up to 50 meV left. The size correction (after Kumagai and Oba) uses a static permittivity taken as 4.4 to 8.5 by axis. In our DFT code's perturbation theory with r²SCAN a polar vibration is imaginary, at 24i cm⁻¹, so the crystal has no static permittivity of its own, and that vibration is taken as real and very soft. Of two sites it is on the one that is lowest at a charge of −1, by 0.27 eV in PBEsol. Its other charges were started only there, and on another site its levels may differ.", "VASP then ran HSE06 on three of the defect's structures and on the perfect cell, with the atoms held. Those are the states that were stable in r²SCAN or might become so, and the hybrid hasn't tested any other charge. The valence-band top is the perfect cell's highest level, moved by r²SCAN's step from its k-point to the true top, and the gap of 3.9 eV is HSE06's by our DFT code. These values leave out spin–orbit coupling, which narrows the ground state's gap by 0.84 eV.", "As the Fermi level rises through the gap, the defect's charge goes from +1 to 0, then −1. (+1/0) lies 0.93 eV above the valence-band top and 2.96 eV below the conduction-band bottom. (0/−1) lies 1.02 eV above the valence-band top and 2.88 eV below the conduction-band bottom.", "Counting from the valence-band top, the study from r²SCAN+rVV10's energies, in the same gap, has (0/−1) at 1.71 eV. That study's energy at a charge of 0 isn't plain r²SCAN's, whose self-interaction tends to spread a carrier. The trapped hole's energy is taken from its orbital, as calculated in the same structure without that carrier.", "At a charge of −1, it has 1 H at 2.09 Å, where Cl had 1 H at 2.28 Å. At a charge of 0, with one unpaired electron and 90% of the atoms' spin on one S, it has 1 H at 2.29 Å, where Cl had 1 H at 2.28 Å. At a charge of +1, it has 1 Cl at 2.05 Å and 1 H at 2.32 Å, where Cl had 1 H at 2.28 Å, and lies 0.3 Å off the site, and one Cl atom has moved 2.6 Å towards the defect's site.", "With self-interaction taken out, the study in r²SCAN traps a hole 1.71 eV from the valence-band top, at a charge of 0. Methods can differ by half an eV or more on such a carrier, even on one structure.", "No starting structure put a second hole into the first one's distortion, so a state with two may lie lower than any here, which would deepen its level or add one.", "The charge 0 is stable by only 0.04 eV, which is within this method's error, so it may not be stable at all. In the study in r²SCAN, the last hole at a charge of +1 is bound hardly more deeply, if at all, than one that traps itself in the perfect crystal, which gains perhaps 0.29 eV with its self-interaction avoided. So it may belong or pass to the host, and that charge may not be stable. In such a compound of Pb, HSE06's gap may be too wide as well as too narrow, and the levels' depths err with it."]}, "run_times": {"this_property": ["Our DFT code, r²SCAN single point, 2 runs (70 atoms): 8 s (12 k-points) and 20 s (60 k-points) on 16 vCPUs (AMD EPYC).", "Our DFT code, r²SCAN single point with band energies, 2 runs (70 atoms, 12 k-points): 11 s (bands at 10 k-points) and 22 s (bands at 44 k-points) on 16 vCPUs (AMD EPYC).", "Our DFT code, HSE06 single point with band energies (70 atoms, 12 k-points, bands at 1 k-point): 2.5 min on 32 vCPUs (AMD EPYC).", "Our DFT code, r²SCAN single point with band energies (70 atoms, 24 k-points, bands at 4 k-points): 26 s on 16 vCPUs (Intel Xeon).", "Our DFT code, r²SCAN DFPT Γ-point phonons, permittivity and Born charges with their ground state (70 atoms, 12 k-points, further k-points of its own for the field's response): 2.1 min on 16 vCPUs (AMD EPYC).", "pydefect, finite-size charge corrections, 23 runs: 2 to 10 s each on 4 vCPUs, summing to 1.8 min.", "Its runs, timed or not, include those on the perfect crystal, and the semilocal search for the defect's structures."]}}